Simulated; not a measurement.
{"formula": "Sc4GeC2Bi", "space_group": "P-6m2", "property": "optical response and colour of a metal", "method": {"name": "r²SCAN", "program": "dft", "known_error": "In our tests on 21 metals, its reflectance near 633 nm missed the measured one by 4 percentage points in the median, but by 19 to 28 in copper, TiN and AuAl₂, and in an earlier test by 38 in VN."}, "notes": ["The spectrum is that of independent particles, without local fields or spin–orbit coupling. The free electrons' damping isn't calculated, but taken as 0.1 eV. The transitions between bands are smeared by 0.1 eV, and their lifetimes, which would smooth peaks and dips, are left out.", "A reflectance is a flat surface's at normal incidence, and the colour is that of its mirror reflection in daylight. They and ε are means over polarisations. The film is free-standing and has that mean ε, and the sunlight is AM1.5G. The sphere is far smaller than the wavelength, and a value for a range is a mean over photon energy.", "The lowest plasmon is taken as the first energy at which ε₁ rises through zero with an ε₂ under 2, or under 5 if that zero is sharp. The strongest peak of energy loss can lie far higher. Over 8 eV ε₁ often grazes zero, so the plasmon can be many eV wide, and another zero could have counted. Its energy hasn't been tested against measurement."], "values": {"unscreened_plasma_energy_of_free_electrons_eV": 4.58, "least_unscreened_plasma_energy_over_polarisations_eV": 1.23, "polarisation_of_plasmon_and_onset": "across c", "lowest_plasmon_eV": 13.1, "interband_onset_eV": null, "reflectance_percent": {"450 nm": 47, "550 nm": 51, "633 nm": 54, "650 nm": 54}, "permittivity_at_633_nm": {"ε1": -0.31, "ε2": 17}, "interband_ε2": {"0.5 eV": 16, "0.75 eV": 13, "1 eV": 11, "1.25 eV": 17, "1.5 eV": 22, "2 eV": 16, "3 eV": 9.9, "5 eV": 8.6}, "plasmonic_quality_−ε1/ε2_at_633_nm": 0.02, "colour_CIELAB": {"L*": 77, "a*": 1, "b*": 5, "C*": 5}, "sunlight_absorbed_by_an_opaque_piece_percent": 47, "daylight_through_a_10_nm_film_percent": 32, "width_of_hyperbolic_range_eV": 0.24, "absorption_of_a_small_sphere_in_water_um2_per_um3": {"400 to 700 nm": 17, "700 to 1350 nm": 5.0}, "mean_interband_ε2_from_800_to_2500_nm": 15}, "structure": {"cell": {"a": 3.397, "c": 14.203}, "sites": [["Sc", "2g", 0, 0, 0.3215], ["Sc", "2h", "1/3", "2/3", 0.1516], ["Ge", "1a", 0, 0, 0], ["C", "2i", "2/3", "1/3", 0.2419], ["Bi", "1d", "1/3", "2/3", 0.5]], "relaxed_in": "r²SCAN", "starting_structure": "a calculated one from the Open Quantum Materials Database"}, "ground_state": {"method": "r²SCAN", "program": "dft", "energy_above_hull_meV_per_atom": 10, "magnetic_order": "none"}, "notes_on_the_results": {"notes": ["The free electrons' plasma energy is 4.58 eV (5.5 across c and 1.2 along c). The plasmon is given for light polarised across c, where the crystal conducts best. That polarisation's ε₁ first rises through zero at 1.15 eV, but with an ε₂ of 20 that is too damped to count as a plasmon. The lowest zero that is sharp, or has little loss, is the plasmon at 13.10 eV.", "Up to 8 eV, the mean ε₂ of the transitions between bands has local peaks of 22 at 1.6 eV and 12 at 4.0 eV. For light polarised across c, the ε₂ of the transitions between bands is already over 1 at 0.3 eV, the lowest energy that is looked at, so no onset is given. A clear window, in which it stays under 1 just above the plasmon, is looked for only where the plasmon lies under 5 eV.", "At 633 nm, by axis, ε is −6.9 + 19i across c and 13 + 12i along c. Depending on the polarisation, it reflects 61% across c and 40% along c, a contrast of 20 points by the unrounded values.", "The absorption of a small sphere of it in water has no strong, clear peak between 0.5 and 5 eV, but rises to 59 μm² per μm³ by 5 eV. The sphere's plasmon needs ε₁ near −3.5 and a small ε₂.", "From 0.54 eV to 0.78 eV the crystal is hyperbolic: ε₁ is negative for one polarisation and positive for another, and in both larger in size than ε₂. The loss matters least at 0.65 eV, where ε is −48 + 24i across c and 12 + 6.1i along c. Its lower end is set by the positive ε₁, and just beyond it ε is 7.8 + 8.2i along c. Its upper end is set by the negative ε₁, and just beyond it ε is −24 + 25i across c."]}, "run_times": {"this_property": ["r²SCAN single point with independent-particle optics (8 atoms, 507 k-points, 105 bands, k·p interpolation between the k-points): 70 s on 4 vCPUs (AMD EPYC)."]}}